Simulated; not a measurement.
{"formula": "Al2O3", "space_group": "Pna2_1", "property": "shifts of the vibrations at Γ with pressure", "method": {"name": "harmonic modes at Γ, from force constants by perturbation theory in r²SCAN, in cells with 2% less and more volume, with the shape and atoms relaxed", "program": "The DFT code, with our own scripts for the modes and their slopes", "known_error": "In our tests on 14 insulators without moments, half of 62 measured slopes, all under 10 cm⁻¹ per GPa, were met within 0.4, and nine in ten within 1.1."}, "notes": ["A Grüneisen parameter is −d ln ν/d ln V, and a slope is that times the frequency over the bulk modulus, both at zero pressure and 0 K.", "In our tests, two codes' Grüneisen parameters differed by up to 0.15 for lines above 170 cm⁻¹, and mostly by up to 0.4 for those from 90 to 150, and none under 90 was compared. For a line near 90 cm⁻¹ that pressure softens fast, they were −5.9 and −4.4.", "Polar modes are taken at their transverse frequencies.", "The remaining notes are on the crystal's structure and ground state.", "A real form can lie above another if it is made at high pressure or temperature. DFT can also misrank two forms, as r²SCAN puts rutile above anatase, and hcp Co above bcc.", "The gap in r²SCAN is typically 20 to 30% too narrow, by our tests."], "values": {"highest_mode_slope_cm-1_per_GPa": 4.2, "highest_mode_gruneisen_parameter": 1.02, "least_gruneisen_parameter_of_modes_from_50_cm-1": 0.28, "modes": [{"frequency_cm-1": 137, "symmetry": "A1", "allowed_in": "Raman and infrared", "gruneisen_parameter": 1.8, "slope_cm-1_per_GPa": 1.1, "kinetic_energy_and_motion": "Al 53%, O 47%"}, {"frequency_cm-1": 146, "symmetry": "A2", "allowed_in": "Raman", "gruneisen_parameter": 3.2, "slope_cm-1_per_GPa": 2.1, "kinetic_energy_and_motion": "O 55%, Al 45%"}, {"frequency_cm-1": 162, "symmetry": "B1", "allowed_in": "Raman and infrared", "gruneisen_parameter": 4.6, "slope_cm-1_per_GPa": 3.4, "kinetic_energy_and_motion": "O 55%, Al 45%"}, {"frequency_cm-1": 177, "symmetry": "A2", "allowed_in": "Raman", "gruneisen_parameter": 1.42, "slope_cm-1_per_GPa": 1.1, "kinetic_energy_and_motion": "O 53%, Al 47%"}, {"frequency_cm-1": 187, "symmetry": "B2", "allowed_in": "Raman and infrared", "gruneisen_parameter": 2.28, "slope_cm-1_per_GPa": 1.9, "kinetic_energy_and_motion": "Al 61%, O 39%"}, {"frequency_cm-1": 187, "symmetry": "A1", "allowed_in": "Raman and infrared", "gruneisen_parameter": 2.2, "slope_cm-1_per_GPa": 1.9, "kinetic_energy_and_motion": "Al 59%, O 41%"}, {"frequency_cm-1": 205, "symmetry": "B1", "allowed_in": "Raman and infrared", "gruneisen_parameter": 0.77, "slope_cm-1_per_GPa": 0.7, "kinetic_energy_and_motion": "Al 55%, O 45%"}, {"frequency_cm-1": 209, "symmetry": "A1", "allowed_in": "Raman and infrared", "gruneisen_parameter": 0.92, "slope_cm-1_per_GPa": 0.9, "kinetic_energy_and_motion": "Al 56%, O 44%"}, {"frequency_cm-1": 216, "symmetry": "A2", "allowed_in": "Raman", "gruneisen_parameter": 1.76, "slope_cm-1_per_GPa": 1.7, "kinetic_energy_and_motion": "Al 65%, O 35%"}, {"frequency_cm-1": 236, "symmetry": "B2", "allowed_in": "Raman and infrared", "gruneisen_parameter": 0.66, "slope_cm-1_per_GPa": 0.7, "kinetic_energy_and_motion": "Al 52%, O 48%"}, {"frequency_cm-1": 244, "symmetry": "A2", "allowed_in": "Raman", "gruneisen_parameter": 1.48, "slope_cm-1_per_GPa": 1.6, "kinetic_energy_and_motion": "O 52%, Al 48%"}, {"frequency_cm-1": 254, "symmetry": "A1", "allowed_in": "Raman and infrared", "gruneisen_parameter": 0.87, "slope_cm-1_per_GPa": 1.0, "kinetic_energy_and_motion": "Al 70%, O 30%"}, {"frequency_cm-1": 256, "symmetry": "B1", "allowed_in": "Raman and infrared", "gruneisen_parameter": 0.73, "slope_cm-1_per_GPa": 0.8, "kinetic_energy_and_motion": "Al 69%, O 31%"}, {"frequency_cm-1": 267, "symmetry": "B2", "allowed_in": "Raman and infrared", "gruneisen_parameter": 0.93, "slope_cm-1_per_GPa": 1.1, "kinetic_energy_and_motion": "Al 59%, O 41%"}, {"frequency_cm-1": 277, "symmetry": "A1", "allowed_in": "Raman and infrared", "gruneisen_parameter": 0.9, "slope_cm-1_per_GPa": 1.1, "kinetic_energy_and_motion": "Al 76%, O 24%"}, {"frequency_cm-1": 278, "symmetry": "A2", "allowed_in": "Raman", "gruneisen_parameter": 0.34, "slope_cm-1_per_GPa": 0.4, "kinetic_energy_and_motion": "O 61%, Al 39%"}, {"frequency_cm-1": 292, "symmetry": "B1", "allowed_in": "Raman and infrared", "gruneisen_parameter": 1.24, "slope_cm-1_per_GPa": 1.6, "kinetic_energy_and_motion": "Al 66%, O 34%"}, {"frequency_cm-1": 292, "symmetry": "A1", "allowed_in": "Raman and infrared", "gruneisen_parameter": 0.51, "slope_cm-1_per_GPa": 0.7, "kinetic_energy_and_motion": "Al 54%, O 46%"}, {"frequency_cm-1": 297, "symmetry": "B2", "allowed_in": "Raman and infrared", "gruneisen_parameter": 1.15, "slope_cm-1_per_GPa": 1.5, "kinetic_energy_and_motion": "Al 73%, O 27%"}, {"frequency_cm-1": 301, "symmetry": "A2", "allowed_in": "Raman", "gruneisen_parameter": 0.63, "slope_cm-1_per_GPa": 0.9, "kinetic_energy_and_motion": "Al 62%, O 38%"}, {"frequency_cm-1": 302, "symmetry": "B2", "allowed_in": "Raman and infrared", "gruneisen_parameter": 1.02, "slope_cm-1_per_GPa": 1.4, "kinetic_energy_and_motion": "Al 62%, O 38%"}, {"frequency_cm-1": 308, "symmetry": "B1", "allowed_in": "Raman and infrared", "gruneisen_parameter": 1.07, "slope_cm-1_per_GPa": 1.5, "kinetic_energy_and_motion": "O 57%, Al 43%"}, {"frequency_cm-1": 313, "symmetry": "A1", "allowed_in": "Raman and infrared", "gruneisen_parameter": 0.84, "slope_cm-1_per_GPa": 1.2, "kinetic_energy_and_motion": "O 55%, Al 45%"}, {"frequency_cm-1": 320, "symmetry": "A2", "allowed_in": "Raman", "gruneisen_parameter": 0.44, "slope_cm-1_per_GPa": 0.6, "kinetic_energy_and_motion": "O 60%, Al 40%"}, {"frequency_cm-1": 320, "symmetry": "B2", "allowed_in": "Raman and infrared", "gruneisen_parameter": 1.0, "slope_cm-1_per_GPa": 1.4, "kinetic_energy_and_motion": "Al 55%, O 45%"}, {"frequency_cm-1": 330, "symmetry": "A1", "allowed_in": "Raman and infrared", "gruneisen_parameter": 0.3, "slope_cm-1_per_GPa": 0.5, "kinetic_energy_and_motion": "O 75%, Al 25%"}, {"frequency_cm-1": 332, "symmetry": "B1", "allowed_in": "Raman and infrared", "gruneisen_parameter": 0.93, "slope_cm-1_per_GPa": 1.4, "kinetic_energy_and_motion": "O 56%, Al 44%"}, {"frequency_cm-1": 334, "symmetry": "B2", "allowed_in": "Raman and infrared", "gruneisen_parameter": 0.28, "slope_cm-1_per_GPa": 0.4, "kinetic_energy_and_motion": "O 82%, Al 18%"}, {"frequency_cm-1": 336, "symmetry": "A2", "allowed_in": "Raman", "gruneisen_parameter": 1.65, "slope_cm-1_per_GPa": 2.5, "kinetic_energy_and_motion": "Al 82%, O 18%"}, {"frequency_cm-1": 343, "symmetry": "B1", "allowed_in": "Raman and infrared", "gruneisen_parameter": 0.78, "slope_cm-1_per_GPa": 1.2, "kinetic_energy_and_motion": "O 61%, Al 39%"}, {"frequency_cm-1": 347, "symmetry": "A1", "allowed_in": "Raman and infrared", "gruneisen_parameter": 1.05, "slope_cm-1_per_GPa": 1.6, "kinetic_energy_and_motion": "O 65%, Al 35%"}, {"frequency_cm-1": 354, "symmetry": "A2", "allowed_in": "Raman", "gruneisen_parameter": 1.58, "slope_cm-1_per_GPa": 2.5, "kinetic_energy_and_motion": "O 54%, Al 46%"}, {"frequency_cm-1": 356, "symmetry": "B1", "allowed_in": "Raman and infrared", "gruneisen_parameter": 1.22, "slope_cm-1_per_GPa": 1.9, "kinetic_energy_and_motion": "O 57%, Al 43%"}, {"frequency_cm-1": 362, "symmetry": "B2", "allowed_in": "Raman and infrared", "gruneisen_parameter": 1.47, "slope_cm-1_per_GPa": 2.4, "kinetic_energy_and_motion": "O 56%, Al 44%"}, {"frequency_cm-1": 364, "symmetry": "B1", "allowed_in": "Raman and infrared", "gruneisen_parameter": 0.99, "slope_cm-1_per_GPa": 1.6, "kinetic_energy_and_motion": "O 53%, Al 47%"}, {"frequency_cm-1": 364, "symmetry": "A2", "allowed_in": "Raman", "gruneisen_parameter": 1.28, "slope_cm-1_per_GPa": 2.1, "kinetic_energy_and_motion": "Al 71%, O 29%"}, {"frequency_cm-1": 381, "symmetry": "B2", "allowed_in": "Raman and infrared", "gruneisen_parameter": 1.38, "slope_cm-1_per_GPa": 2.4, "kinetic_energy_and_motion": "Al 51%, O 49%"}, {"frequency_cm-1": 401, "symmetry": "B2", "allowed_in": "Raman and infrared", "gruneisen_parameter": 1.36, "slope_cm-1_per_GPa": 2.5, "kinetic_energy_and_motion": "Al 51%, O 49%"}, {"frequency_cm-1": 401, "symmetry": "B1", "allowed_in": "Raman and infrared", "gruneisen_parameter": 1.77, "slope_cm-1_per_GPa": 3.2, "kinetic_energy_and_motion": "O 67%, Al 33%"}, {"frequency_cm-1": 401, "symmetry": "A2", "allowed_in": "Raman", "gruneisen_parameter": 0.81, "slope_cm-1_per_GPa": 1.5, "kinetic_energy_and_motion": "O 63%, Al 37%"}, {"frequency_cm-1": 404, "symmetry": "A1", "allowed_in": "Raman and infrared", "gruneisen_parameter": 1.21, "slope_cm-1_per_GPa": 2.2, "kinetic_energy_and_motion": "O 76%, Al 24%"}, {"frequency_cm-1": 408, "symmetry": "B1", "allowed_in": "Raman and infrared", "gruneisen_parameter": 1.3, "slope_cm-1_per_GPa": 2.4, "kinetic_energy_and_motion": "O 80%, Al 20%"}, {"frequency_cm-1": 413, "symmetry": "A1", "allowed_in": "Raman and infrared", "gruneisen_parameter": 1.98, "slope_cm-1_per_GPa": 3.7, "kinetic_energy_and_motion": "O 74%, Al 26%; stretches Al–O"}, {"frequency_cm-1": 416, "symmetry": "A2", "allowed_in": "Raman", "gruneisen_parameter": 1.28, "slope_cm-1_per_GPa": 2.4, "kinetic_energy_and_motion": "O 62%, Al 38%"}, {"frequency_cm-1": 416, "symmetry": "A1", "allowed_in": "Raman and infrared", "gruneisen_parameter": 1.75, "slope_cm-1_per_GPa": 3.3, "kinetic_energy_and_motion": "Al 54%, O 46%"}, {"frequency_cm-1": 421, "symmetry": "B2", "allowed_in": "Raman and infrared", "gruneisen_parameter": 1.43, "slope_cm-1_per_GPa": 2.7, "kinetic_energy_and_motion": "O 53%, Al 47%"}, {"frequency_cm-1": 421, "symmetry": "B1", "allowed_in": "Raman and infrared", "gruneisen_parameter": 1.23, "slope_cm-1_per_GPa": 2.3, "kinetic_energy_and_motion": "Al 56%, O 44%"}, {"frequency_cm-1": 435, "symmetry": "B1", "allowed_in": "Raman and infrared", "gruneisen_parameter": 1.33, "slope_cm-1_per_GPa": 2.6, "kinetic_energy_and_motion": "Al 70%, O 30%"}, {"frequency_cm-1": 451, "symmetry": "B1", "allowed_in": "Raman and infrared", "gruneisen_parameter": 1.04, "slope_cm-1_per_GPa": 2.1, "kinetic_energy_and_motion": "O 66%, Al 34%"}, {"frequency_cm-1": 454, "symmetry": "B2", "allowed_in": "Raman and infrared", "gruneisen_parameter": 1.33, "slope_cm-1_per_GPa": 2.7, "kinetic_energy_and_motion": "O 64%, Al 36%"}, {"frequency_cm-1": 455, "symmetry": "A1", "allowed_in": "Raman and infrared", "gruneisen_parameter": 1.4, "slope_cm-1_per_GPa": 2.9, "kinetic_energy_and_motion": "O 85%"}, {"frequency_cm-1": 457, "symmetry": "A2", "allowed_in": "Raman", "gruneisen_parameter": 1.95, "slope_cm-1_per_GPa": 4.0, "kinetic_energy_and_motion": "Al 71%, O 29%; stretches Al–O"}, {"frequency_cm-1": 458, "symmetry": "B2", "allowed_in": "Raman and infrared", "gruneisen_parameter": 2.02, "slope_cm-1_per_GPa": 4.2, "kinetic_energy_and_motion": "O 70%, Al 30%; stretches Al–O"}, {"frequency_cm-1": 467, "symmetry": "B1", "allowed_in": "Raman and infrared", "gruneisen_parameter": 0.96, "slope_cm-1_per_GPa": 2.0, "kinetic_energy_and_motion": "O 56%, Al 44%"}, {"frequency_cm-1": 474, "symmetry": "A1", "allowed_in": "Raman and infrared", "gruneisen_parameter": 1.86, "slope_cm-1_per_GPa": 4.0, "kinetic_energy_and_motion": "O 63%, Al 37%; stretches Al–O"}, {"frequency_cm-1": 477, "symmetry": "A2", "allowed_in": "Raman", "gruneisen_parameter": 1.12, "slope_cm-1_per_GPa": 2.4, "kinetic_energy_and_motion": "O 58%, Al 42%"}, {"frequency_cm-1": 484, "symmetry": "B2", "allowed_in": "Raman and infrared", "gruneisen_parameter": 1.31, "slope_cm-1_per_GPa": 2.9, "kinetic_energy_and_motion": "O 52%, Al 48%"}, {"frequency_cm-1": 485, "symmetry": "A2", "allowed_in": "Raman", "gruneisen_parameter": 0.85, "slope_cm-1_per_GPa": 1.9, "kinetic_energy_and_motion": "O 66%, Al 34%"}, {"frequency_cm-1": 487, "symmetry": "A2", "allowed_in": "Raman", "gruneisen_parameter": 1.35, "slope_cm-1_per_GPa": 3.0, "kinetic_energy_and_motion": "Al 63%, O 37%"}, {"frequency_cm-1": 491, "symmetry": "B1", "allowed_in": "Raman and infrared", "gruneisen_parameter": 1.38, "slope_cm-1_per_GPa": 3.1, "kinetic_energy_and_motion": "O 59%, Al 41%"}, {"frequency_cm-1": 492, "symmetry": "A1", "allowed_in": "Raman and infrared", "gruneisen_parameter": 1.91, "slope_cm-1_per_GPa": 4.2, "kinetic_energy_and_motion": "O 60%, Al 40%; stretches Al–O"}, {"frequency_cm-1": 502, "symmetry": "B1", "allowed_in": "Raman and infrared", "gruneisen_parameter": 0.9, "slope_cm-1_per_GPa": 2.0, "kinetic_energy_and_motion": "Al 68%, O 32%"}, {"frequency_cm-1": 503, "symmetry": "B2", "allowed_in": "Raman and infrared", "gruneisen_parameter": 1.61, "slope_cm-1_per_GPa": 3.6, "kinetic_energy_and_motion": "O 62%, Al 38%; stretches Al–O"}, {"frequency_cm-1": 504, "symmetry": "A2", "allowed_in": "Raman", "gruneisen_parameter": 1.19, "slope_cm-1_per_GPa": 2.7, "kinetic_energy_and_motion": "O 68%, Al 32%"}, {"frequency_cm-1": 509, "symmetry": "A1", "allowed_in": "Raman and infrared", "gruneisen_parameter": 0.95, "slope_cm-1_per_GPa": 2.2, "kinetic_energy_and_motion": "Al 65%, O 35%"}, {"frequency_cm-1": 531, "symmetry": "A1", "allowed_in": "Raman and infrared", "gruneisen_parameter": 0.92, "slope_cm-1_per_GPa": 2.2, "kinetic_energy_and_motion": "Al 73%, O 27%"}, {"frequency_cm-1": 532, "symmetry": "B2", "allowed_in": "Raman and infrared", "gruneisen_parameter": 1.13, "slope_cm-1_per_GPa": 2.7, "kinetic_energy_and_motion": "Al 67%, O 33%"}, {"frequency_cm-1": 539, "symmetry": "B1", "allowed_in": "Raman and infrared", "gruneisen_parameter": 1.29, "slope_cm-1_per_GPa": 3.1, "kinetic_energy_and_motion": "O 52%, Al 48%"}, {"frequency_cm-1": 548, "symmetry": "B2", "allowed_in": "Raman and infrared", "gruneisen_parameter": 0.77, "slope_cm-1_per_GPa": 1.9, "kinetic_energy_and_motion": "O 59%, Al 41%"}, {"frequency_cm-1": 552, "symmetry": "A1", "allowed_in": "Raman and infrared", "gruneisen_parameter": 1.03, "slope_cm-1_per_GPa": 2.5, "kinetic_energy_and_motion": "Al 52%, O 48%"}, {"frequency_cm-1": 552, "symmetry": "A2", "allowed_in": "Raman", "gruneisen_parameter": 1.04, "slope_cm-1_per_GPa": 2.6, "kinetic_energy_and_motion": "O 69%, Al 31%"}, {"frequency_cm-1": 555, "symmetry": "B1", "allowed_in": "Raman and infrared", "gruneisen_parameter": 0.97, "slope_cm-1_per_GPa": 2.4, "kinetic_energy_and_motion": "O 77%, Al 23%"}, {"frequency_cm-1": 557, "symmetry": "A2", "allowed_in": "Raman", "gruneisen_parameter": 1.34, "slope_cm-1_per_GPa": 3.4, "kinetic_energy_and_motion": "O 82%, Al 18%"}, {"frequency_cm-1": 562, "symmetry": "A1", "allowed_in": "Raman and infrared", "gruneisen_parameter": 1.26, "slope_cm-1_per_GPa": 3.2, "kinetic_energy_and_motion": "O 81%, Al 19%"}, {"frequency_cm-1": 565, "symmetry": "B2", "allowed_in": "Raman and infrared", "gruneisen_parameter": 1.22, "slope_cm-1_per_GPa": 3.1, "kinetic_energy_and_motion": "Al 59%, O 41%"}, {"frequency_cm-1": 566, "symmetry": "A2", "allowed_in": "Raman", "gruneisen_parameter": 1.12, "slope_cm-1_per_GPa": 2.8, "kinetic_energy_and_motion": "O 74%, Al 26%"}, {"frequency_cm-1": 572, "symmetry": "B2", "allowed_in": "Raman and infrared", "gruneisen_parameter": 1.1, "slope_cm-1_per_GPa": 2.8, "kinetic_energy_and_motion": "O 63%, Al 37%"}, {"frequency_cm-1": 578, "symmetry": "A1", "allowed_in": "Raman and infrared", "gruneisen_parameter": 0.9, "slope_cm-1_per_GPa": 2.3, "kinetic_energy_and_motion": "O 68%, Al 32%"}, {"frequency_cm-1": 591, "symmetry": "B1", "allowed_in": "Raman and infrared", "gruneisen_parameter": 1.32, "slope_cm-1_per_GPa": 3.5, "kinetic_energy_and_motion": "O 69%, Al 31%; stretches Al–O"}, {"frequency_cm-1": 596, "symmetry": "B2", "allowed_in": "Raman and infrared", "gruneisen_parameter": 1.08, "slope_cm-1_per_GPa": 2.9, "kinetic_energy_and_motion": "O 67%, Al 33%"}, {"frequency_cm-1": 616, "symmetry": "A2", "allowed_in": "Raman", "gruneisen_parameter": 1.02, "slope_cm-1_per_GPa": 2.8, "kinetic_energy_and_motion": "O 70%, Al 30%; stretches Al–O"}, {"frequency_cm-1": 617, "symmetry": "A1", "allowed_in": "Raman and infrared", "gruneisen_parameter": 1.34, "slope_cm-1_per_GPa": 3.7, "kinetic_energy_and_motion": "O 57%, Al 43%; stretches Al–O"}, {"frequency_cm-1": 619, "symmetry": "A1", "allowed_in": "Raman and infrared", "gruneisen_parameter": 1.19, "slope_cm-1_per_GPa": 3.3, "kinetic_energy_and_motion": "O 55%, Al 45%; stretches Al–O"}, {"frequency_cm-1": 628, "symmetry": "B2", "allowed_in": "Raman and infrared", "gruneisen_parameter": 0.95, "slope_cm-1_per_GPa": 2.7, "kinetic_energy_and_motion": "O 71%, Al 29%; stretches Al–O"}, {"frequency_cm-1": 629, "symmetry": "B1", "allowed_in": "Raman and infrared", "gruneisen_parameter": 1.27, "slope_cm-1_per_GPa": 3.6, "kinetic_energy_and_motion": "O 79%, Al 21%; stretches Al–O"}, {"frequency_cm-1": 640, "symmetry": "A2", "allowed_in": "Raman", "gruneisen_parameter": 1.05, "slope_cm-1_per_GPa": 3.0, "kinetic_energy_and_motion": "O 54%, Al 46%; stretches Al–O"}, {"frequency_cm-1": 642, "symmetry": "B1", "allowed_in": "Raman and infrared", "gruneisen_parameter": 1.38, "slope_cm-1_per_GPa": 4.0, "kinetic_energy_and_motion": "O 74%, Al 26%; stretches Al–O"}, {"frequency_cm-1": 658, "symmetry": "B2", "allowed_in": "Raman and infrared", "gruneisen_parameter": 1.11, "slope_cm-1_per_GPa": 3.3, "kinetic_energy_and_motion": "O 74%, Al 26%; stretches Al–O"}, {"frequency_cm-1": 669, "symmetry": "A1", "allowed_in": "Raman and infrared", "gruneisen_parameter": 1.31, "slope_cm-1_per_GPa": 4.0, "kinetic_energy_and_motion": "O 79%, Al 21%; stretches Al–O"}, {"frequency_cm-1": 670, "symmetry": "A2", "allowed_in": "Raman", "gruneisen_parameter": 1.2, "slope_cm-1_per_GPa": 3.6, "kinetic_energy_and_motion": "O 60%, Al 40%; stretches Al–O"}, {"frequency_cm-1": 688, "symmetry": "B1", "allowed_in": "Raman and infrared", "gruneisen_parameter": 1.16, "slope_cm-1_per_GPa": 3.6, "kinetic_energy_and_motion": "O 86%; stretches Al–O"}, {"frequency_cm-1": 700, "symmetry": "B2", "allowed_in": "Raman and infrared", "gruneisen_parameter": 1.25, "slope_cm-1_per_GPa": 3.9, "kinetic_energy_and_motion": "O 85%; stretches Al–O"}, {"frequency_cm-1": 705, "symmetry": "A2", "allowed_in": "Raman", "gruneisen_parameter": 1.15, "slope_cm-1_per_GPa": 3.6, "kinetic_energy_and_motion": "O 74%, Al 26%; stretches Al–O"}, {"frequency_cm-1": 710, "symmetry": "B2", "allowed_in": "Raman and infrared", "gruneisen_parameter": 1.25, "slope_cm-1_per_GPa": 4.0, "kinetic_energy_and_motion": "O 86%; stretches Al–O"}, {"frequency_cm-1": 719, "symmetry": "A2", "allowed_in": "Raman", "gruneisen_parameter": 1.42, "slope_cm-1_per_GPa": 4.6, "kinetic_energy_and_motion": "O 74%, Al 26%; stretches Al–O"}, {"frequency_cm-1": 726, "symmetry": "A1", "allowed_in": "Raman and infrared", "gruneisen_parameter": 1.3, "slope_cm-1_per_GPa": 4.2, "kinetic_energy_and_motion": "O 71%, Al 29%; stretches Al–O"}, {"frequency_cm-1": 732, "symmetry": "A2", "allowed_in": "Raman", "gruneisen_parameter": 1.4, "slope_cm-1_per_GPa": 4.6, "kinetic_energy_and_motion": "O 84%, Al 16%; stretches Al–O"}, {"frequency_cm-1": 734, "symmetry": "A1", "allowed_in": "Raman and infrared", "gruneisen_parameter": 1.44, "slope_cm-1_per_GPa": 4.8, "kinetic_energy_and_motion": "O 80%, Al 20%; stretches Al–O"}, {"frequency_cm-1": 734, "symmetry": "B2", "allowed_in": "Raman and infrared", "gruneisen_parameter": 1.37, "slope_cm-1_per_GPa": 4.5, "kinetic_energy_and_motion": "O 83%, Al 17%; stretches Al–O"}, {"frequency_cm-1": 741, "symmetry": "B1", "allowed_in": "Raman and infrared", "gruneisen_parameter": 1.45, "slope_cm-1_per_GPa": 4.8, "kinetic_energy_and_motion": "O 87%; stretches Al–O"}, {"frequency_cm-1": 744, "symmetry": "A1", "allowed_in": "Raman and infrared", "gruneisen_parameter": 1.3, "slope_cm-1_per_GPa": 4.3, "kinetic_energy_and_motion": "O 89%; stretches Al–O"}, {"frequency_cm-1": 758, "symmetry": "A2", "allowed_in": "Raman", "gruneisen_parameter": 1.38, "slope_cm-1_per_GPa": 4.7, "kinetic_energy_and_motion": "O 88%; stretches Al–O"}, {"frequency_cm-1": 765, "symmetry": "B2", "allowed_in": "Raman and infrared", "gruneisen_parameter": 1.35, "slope_cm-1_per_GPa": 4.6, "kinetic_energy_and_motion": "O 82%, Al 18%; stretches Al–O"}, {"frequency_cm-1": 769, "symmetry": "B1", "allowed_in": "Raman and infrared", "gruneisen_parameter": 1.43, "slope_cm-1_per_GPa": 5.0, "kinetic_energy_and_motion": "O 82%, Al 18%; stretches Al–O"}, {"frequency_cm-1": 779, "symmetry": "B1", "allowed_in": "Raman and infrared", "gruneisen_parameter": 1.2, "slope_cm-1_per_GPa": 4.2, "kinetic_energy_and_motion": "O 70%, Al 30%; stretches Al–O"}, {"frequency_cm-1": 782, "symmetry": "A2", "allowed_in": "Raman", "gruneisen_parameter": 1.12, "slope_cm-1_per_GPa": 3.9, "kinetic_energy_and_motion": "O 98%; stretches Al–O"}, {"frequency_cm-1": 785, "symmetry": "B2", "allowed_in": "Raman and infrared", "gruneisen_parameter": 1.18, "slope_cm-1_per_GPa": 4.2, "kinetic_energy_and_motion": "O 81%, Al 19%; stretches Al–O"}, {"frequency_cm-1": 788, "symmetry": "A1", "allowed_in": "Raman and infrared", "gruneisen_parameter": 1.23, "slope_cm-1_per_GPa": 4.4, "kinetic_energy_and_motion": "O 74%, Al 26%; stretches Al–O"}, {"frequency_cm-1": 793, "symmetry": "A1", "allowed_in": "Raman and infrared", "gruneisen_parameter": 1.23, "slope_cm-1_per_GPa": 4.4, "kinetic_energy_and_motion": "O 84%, Al 16%; stretches Al–O"}, {"frequency_cm-1": 815, "symmetry": "B2", "allowed_in": "Raman and infrared", "gruneisen_parameter": 1.2, "slope_cm-1_per_GPa": 4.4, "kinetic_energy_and_motion": "O 79%, Al 21%; stretches Al–O"}, {"frequency_cm-1": 817, "symmetry": "A2", "allowed_in": "Raman", "gruneisen_parameter": 1.32, "slope_cm-1_per_GPa": 4.9, "kinetic_energy_and_motion": "O 73%, Al 27%; stretches Al–O"}, {"frequency_cm-1": 817, "symmetry": "B1", "allowed_in": "Raman and infrared", "gruneisen_parameter": 1.13, "slope_cm-1_per_GPa": 4.2, "kinetic_energy_and_motion": "O 64%, Al 36%; stretches Al–O"}, {"frequency_cm-1": 835, "symmetry": "B1", "allowed_in": "Raman and infrared", "gruneisen_parameter": 1.09, "slope_cm-1_per_GPa": 4.1, "kinetic_energy_and_motion": "O 64%, Al 36%; stretches Al–O"}, {"frequency_cm-1": 839, "symmetry": "B2", "allowed_in": "Raman and infrared", "gruneisen_parameter": 1.11, "slope_cm-1_per_GPa": 4.2, "kinetic_energy_and_motion": "O 72%, Al 28%; stretches Al–O"}, {"frequency_cm-1": 845, "symmetry": "A1", "allowed_in": "Raman and infrared", "gruneisen_parameter": 1.09, "slope_cm-1_per_GPa": 4.1, "kinetic_energy_and_motion": "O 75%, Al 25%; stretches Al–O"}, {"frequency_cm-1": 866, "symmetry": "A2", "allowed_in": "Raman", "gruneisen_parameter": 0.99, "slope_cm-1_per_GPa": 3.9, "kinetic_energy_and_motion": "O 63%, Al 37%; stretches Al–O"}, {"frequency_cm-1": 920, "symmetry": "B1", "allowed_in": "Raman and infrared", "gruneisen_parameter": 1.02, "slope_cm-1_per_GPa": 4.2, "kinetic_energy_and_motion": "O 68%, Al 32%; stretches Al–O"}], "bulk_modulus_GPa": 222, "percent_change_of_axes_for_1_percent_of_volume": {"a": 0.28, "b": 0.35, "c": 0.37}}, "measured": ["Measured on Al2O3 (sapphire, R-3c): bulk modulus 252 GPa (298 K).", "Measured on Al2O3 (phase not stated): bulk modulus 255 GPa (single crystal, adiabatic, Birch-Murnaghan fit, shock-wave Hugoniot).", "Measured on Al2O3 (phase not stated): bulk modulus 252.1 GPa (adiabatic, ultrasonic)."], "structure": {"cell": {"a": 4.837, "b": 8.312, "c": 8.937}, "sites": [["Al", "4a", 0.1732, 0.0305, 0], ["Al", "4a", 0.1837, 0.66, 0.0098], ["Al", "4a", 0.1861, 0.346, 0.7881], ["Al", "4a", 0.177, 0.3476, 0.2007], ["O", "4a", 0.0204, 0.8243, 0.1288], ["O", "4a", 0.0216, 0.4881, 0.6353], ["O", "4a", 0.0186, 0.1685, 0.1411], ["O", "4a", 0.1567, 0.6686, 0.3742], ["O", "4a", 0.157, 0.999, 0.4054], ["O", "4a", 0.1567, 0.3388, 0.3997]], "relaxed_in": "r²SCAN", "starting_structure": "a measured one from the Crystallography Open Database"}, "ground_state": {"method": "r²SCAN", "program": "dft", "energy_above_hull_meV_per_atom": 25, "magnetic_order": "none"}, "notes_on_the_results": {"notes": ["A separate calculation of its harmonic spectrum, by frozen waves, found no imaginary mode at its own wavevectors.", "The remaining notes are on the crystal's structure and ground state.", "The crystal lies 25 meV per atom above another structure of this formula, a measured one (COD 2300448) in space group R-3c."]}, "run_times": {"this_property": ["r²SCAN relaxation in a fixed cell, 6 runs (40 atoms, 108 k-points): from 21 s (2 steps) to 40 s (4 steps) on 16 vCPUs (AMD EPYC), summing to 3.0 min.", "r²SCAN DFPT Γ-point phonons with their ground state, 3 runs (40 atoms, 24 k-points): 58 to 72 s each on 16 vCPUs (AMD EPYC), summing to 3.2 min.", "Together these used 1.7 vCPU-hours."]}}